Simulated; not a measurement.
{"formula": "C12H12EuNaO12", "space_group": "C222_1", "property": "Bader charges", "method": {"name": "r²SCAN+rVV10, with Bader's analysis of the density", "program": "our DFT code", "known_error": "In our tests on over 100 crystals, our DFT code's and VASP's mean charges of an element differed by 0.01 e in the median, and by about 0.3 e at most, in perchlorates, where our DFT code's match a calculation with all the electrons."}, "notes": ["Sites are numbered by element in the order of the structure's list, and are given only where an element's atoms differ by 0.05 e or more.", "A Bader charge is not an oxidation state: in a salt it's usually smaller, and in an alloy it also counts how the atoms share the space.", "Our own script averages the atoms' charges, and gives any maximum of the density on a bond between two like atoms of a non-metal or metalloid to those atoms.", "The remaining notes are on the crystal's structure and ground state.", "r²SCAN puts Eu's filled 4f levels too high, which narrows the gap of a compound of divalent Eu or closes it, and its volume can be 5% too small. It also binds trivalent Eu too weakly, by about 0.6 eV for each Eu atom beyond its usual error, in our test against measurement.", "Beside the open 4f shell of trivalent Ce, Eu or Yb, the gap in r²SCAN+rVV10 usually opens at the 4f levels, and was 4 to 8 times too narrow in our tests on five oxides.", "r²SCAN+rVV10 can choose the wrong magnetic order, or give one to a crystal that really has none."], "caution": "The crystal's structure or ground state is in some doubt; see the notes after the results.", "structure": {"cell": {"a": 6.805, "b": 30.416, "c": 7.496}, "sites": [["Na", "4b", 0, 0.1404, 0.25], ["Eu", "4b", 0, 0.6944, 0.25], ["H", "8c", 0.1203, 0.1045, 0.5978], ["H", "8c", 0.1124, 0.3478, 0.3769], ["H", "8c", 0.107, 0.1002, 0.9134], ["H", "8c", 0.2227, 0.2886, 0.23], ["H", "8c", 0.1865, 0.0494, 0.2256], ["H", "8c", 0.1866, 0.0324, 0.7763], ["C", "4b", 0, 0.4136, 0.25], ["C", "4b", 0, 0.4627, 0.25], ["C", "4b", 0, 0.554, 0.25], ["C", "4b", 0, 0.6027, 0.25], ["C", "8c", 0.0909, 0.2847, 0.3118], ["C", "8c", 0.1044, 0.2417, 0.4141], ["C", "8c", 0.1769, 0.4857, 0.2642], ["C", "8c", 0.1774, 0.4688, 0.7366], ["O", "8c", 0.012, 0.1012, 0.5151], ["O", "8c", 0.0396, 0.241, 0.5699], ["O", "8c", 0.0774, 0.3194, 0.4376], ["O", "8c", 0.1598, 0.3935, 0.281], ["O", "8c", 0.1611, 0.3764, 0.739], ["O", "8c", 0.1776, 0.2089, 0.3347]], "relaxed_in": "r²SCAN+rVV10", "starting_structure": "a measured one from the Crystallography Open Database"}, "values": {"mean_charges_e": {"Na": 0.91, "Eu": 2.21, "H": 0.36, "C": 0.64, "O": -1.26}, "charges_of_unlike_sites_e": {"H1": 0.61, "H2": 0.65, "H3": 0.62, "H4": 0.12, "H5": 0.09, "H6": 0.07, "C1": 1.68, "C2": -0.02, "C3": -0.03, "C4": 1.66, "C5": 0.49, "C6": 1.75, "C7": -0.01, "C8": -0.01, "O1": -1.24, "O2": -1.27, "O3": -1.22, "O4": -1.28, "O5": -1.26, "O6": -1.3}, "mean_basin_volumes_Å3": {"Na": 8.7, "Eu": 14.5, "H": 4.0, "C": 8.4, "O": 16.7}}, "ground_state": {"method": "r²SCAN+rVV10", "program": "our DFT code", "energy_above_hull_meV_per_atom": 141, "magnetic_order": "ferromagnetic", "kind_of_order_is_decided_in_this_method": false}, "notes_on_the_results": {"notes": ["The basins leave out 4% of the cell, where the density is under 0.001 electrons per bohr³.", "The remaining notes are on the crystal's structure and ground state.", "Its Eu has a moment of about 6 μB, which marks it as trivalent, or nearly so. The real trivalent ion has no moment in its ground state, since its orbital moment, which is left out here, cancels its spin. r²SCAN+rVV10 also puts its one empty majority-spin 4f level at or just above the Fermi level, which closes any real gap or makes it far too narrow.", "The magnetic order is undecided, since the lowest states are too close to rank with confidence."]}, "run_times": {"this_property": ["Our DFT code, r²SCAN+rVV10 single point with Bader charges (76 atoms, 48 k-points, spin-polarised): 4.1 min on 16 vCPUs (AMD EPYC)."]}}